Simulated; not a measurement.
{"formula": "RuGa", "space_group": "Pm-3m", "property": "relaxed structure and ground state", "method": {"name": "revPBE+D3", "program": "dft", "in_general": "The crystal is relaxed with density functional theory in a plane-wave PAW code, using revPBE+D3, with spin. That is revPBE, a GGA functional, with the D3(BJ) correction for dispersion forces. DFT starts from a learned potential's guess (PET-MAD or PET-OMat) where that lies near the starting structure, and from the starting structure too where the guess goes far. A few collinear magnetic orders are tried wherever a moment survives, and the relaxation keeps the starting symmetry unless such an order lowers it. All this is at 0 K, for perfectly ordered crystals, without zero-point energy, spin–orbit coupling or a Hubbard U."}, "values": {"volume_Å3_per_atom": 13.29, "density_g_per_cm3": 10.67, "formation_energy_eV_per_atom": -0.368, "band_gap_eV": 0.0, "magnetic_order": "none"}, "structure": {"cell": {"a": 2.984}, "sites": [["Ru", "1a", 0, 0, 0], ["Ga", "1b", 0.5, 0.5, 0.5]], "relaxed_in": "revPBE+D3", "starting_structure": "a measured one from the Crystallography Open Database", "before_relaxation": {"space_group": "Pm-3m", "cell": {"a": 3.01}, "sites": [["Ru", "1a", 0, 0, 0], ["Ga", "1b", 0.5, 0.5, 0.5]]}}, "measured": ["Measured at an unlisted temperature: a = 3.010 Å (Monatshefte für Chemie 94, 838, 1963; COD 1523920). The relaxed volume is 2.6% smaller."], "notes_on_the_results": {"notes": ["Relaxed RuGa: space group Pm-3m, 2 atoms in the primitive cell, 13.29 Å³ per atom, 10.67 g/cm³", "Neighbours: Ru has 8 Ga at 2.58 Å and 6 Ru at 2.98 Å. Ga has 8 Ru at 2.58 Å and 6 Ga at 2.98 Å.", "Formation energy: −0.368 eV per atom, from hcp Ru (space group P6_3/mmc) and α-Ga (space group Cmce).", "Magnetism: no moments. No lower state came from starting with parallel or opposed spins.", "Band gap (revPBE+D3): none, so it is a metal. The density of states at the Fermi level, averaged over about 0.1 eV, is 0.90 per eV per atom."]}, "run_times": {"this_calculation": ["revPBE+D3 single point, 8 runs: from 2 s (2 atoms, 500 k-points, spin-polarised) to 8 s (4 atoms, 1,024 k-points, spin-polarised, light settings) on 4 vCPUs (Intel Xeon), summing to 35 s.", "revPBE+D3 relaxation, 2 runs (2 atoms): 11 s (3,456 k-points, 6 steps) and 11 s (8,788 k-points, 4 steps) on 4 vCPUs (Intel Xeon).", "revPBE+D3 single point with band energies (2 atoms, 13×13×13 k-mesh, bands at 288 k-points): 3 s on 4 vCPUs (Intel Xeon).", "s-dftd3, D3 dispersion energies at several volumes (2 atoms): 1 s on 4 vCPUs (AMD EPYC).", "Together these used 4.1 vCPU-minutes."]}}